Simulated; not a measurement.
{"what": "The passage of one Sn atom through monolayer 1H-MoS₂ with a 21.8° tilt boundary of pentagons and heptagons, with S–S bonds.", "series": ["Metals through monolayer 1H-MoS₂ with a 21.8° tilt boundary of pentagons and heptagons, with S–S bonds (the metal changes)", "Sn through openings in monolayer 1H-MoS₂ (the opening changes)"], "method": "Plane-wave PAW DFT in our DFT code, with a smooth cutoff about 450 eV, Gaussian smearing of 0.01 eV, a dipole correction and a search for lower electronic states at each minimum and top. Structures, and every value that names no other method, are from r²SCAN+rVV10 on Γ alone, at its own lattice constant. The values of HSE06+rVV10, rev-vdW-DF2, RPBE are single points at those structures, and not their own minima or saddles. HSE06's rVV10 has our DFT code's own fitted damping. RPBE has no dispersion. Each value under energies includes the change that r²SCAN+rVV10 gave on a Γ-centred 3×3 k-mesh. The periodic cell is neutral, with one guest, and the sheet free-standing, with no substrate, metal film or field. Energies are static, with no zero-point or thermal terms, and with collinear spin and no spin–orbit coupling.", "search": "The learned potential PET-MAD-S 1.6 proposed the structures: it dropped the atom on up to ten spots of each face (or of one, where they're alike) and put it at 16 random places in the sheet, all within 2.6 Å of the defect's middle, and relaxed 2 ways through, of which 1 had its minima relaxed in DFT. The minima and tops given here were then relaxed in r²SCAN+rVV10, with every atom free and the cell fixed, the tops by a climbing elastic band. The atom was also dropped into the widest channel in r²SCAN+rVV10 itself. The path is the lowest over all those hops, which may be joined through copies by symmetry. Hops that looked far lower than the highest weren't climbed. No path was tried on which the atom stays behind in place of one of the sheet's, so a lower route may exist.", "lab_check": "The barriers are unchecked, as we found no measured one for a metal's passage through a known opening. Against related measurements, mostly on supported sheets or bulk crystals, r²SCAN+rVV10 missed two of our marks. Taking a top under the free atom's energy plus 0.3 eV as passable, it gave 4 of 5 reported outcomes (3 of them inferred with DFT's help), but not the only one that was blocked, Au at bilayer silica. For K on graphene it gave a binding 46% (0.46 eV) stronger, and a height just over 7% lower, than those on graphite, against marks of 25% and 7%. It met our marks on 6 bond lengths in graphene's holes (1.2% off on average; 4 are EXAFS fits of N-doped carbon powders) and on adatoms' sites and magnetism (5 of 6 right, but not Co's site).", "known_errors": "The search can miss a lower path or minimum. A second one, with other random starts and twice the effort, moved 5 of 58 random cases' barriers by over 0.1 eV: one down by 0.4 eV (53%), and four up by 8 to 14%. Another learned potential led DFT to a barrier over 0.1 eV lower in 2 of 27 (by 4 to 5%), and to such a deeper minimum in 1 of 28 (by 7% of its binding). Cells about twice as large moved 10 barriers by 0.05 eV on average (1.5% of their mean, but 45% of the smallest), and their binding energies by up to 7%, though the cases that depend most on the k-mesh weren't among them. In 4 cases VASP, on the same structures, differed by up to 0.02 eV in the barrier (at most 8%) and up to 0.13 eV in the binding energy (29% of that one).", "definitions": "A minimum counts if the guest has pulled none of the sheet's atoms from its place and lies within 3.4 Å of the defect's axis, or else only where no other was found. A landing is the lowest such one that an atom dropped from that side relaxed into, which can lie within the sheet, or at which the proposed paths stopped at over 2.1 Å from the middle on that side, if the way from there has the same top. A barrier is the path's top over that landing, so it leaves out the energy to get away again afterwards. The binding energy is the free atom's and the empty sheet's, less that of the deepest minimum that counts, which needn't lie on the path. A height is over the sheet's middle plane, as that lies about the atom. The solid metal is β-Sn.", "doubts": ["Some of these results are doubtful; see the notes after them."], "empty_sheet": {"cell": "Mo40S80", "unstrained_lattice_constant_A": 3.172, "faces_are_alike": true, "widest_straight_channel_radius_to_the_nuclei_A": 2.02, "cell_moment_muB": {"r²SCAN+rVV10": 0.0, "HSE06+rVV10": 0.0, "rev-vdW-DF2": 0.0, "RPBE": 0.0}, "highest_filled_and_lowest_empty_level_from_the_upper_vacuum_eV": {"r²SCAN+rVV10": [-5.43, -5.31], "HSE06+rVV10": [-5.77, -5.17]}, "about": "The cell holds two opposed boundaries, 10.5 Å apart, and its sides were relaxed before the guest came. The second has the other element's like bonds, and the levels can be its."}, "free_atom_moment_muB": {"r²SCAN+rVV10": 2.0, "HSE06+rVV10": 2.0, "rev-vdW-DF2": 2.0, "RPBE": 2.0}, "outcome": "In r²SCAN+rVV10 the cell's moment is 2 μB at the upper landing and 0 at the top, so the barrier assumes that the spin changes freely on the way.", "energies": {"barrier_from_above_eV": {"r²SCAN+rVV10": 1.81, "HSE06+rVV10": 1.62, "rev-vdW-DF2": 1.85, "RPBE": 1.97}, "binding_energy_eV": {"r²SCAN+rVV10": 2.57, "HSE06+rVV10": 2.82, "rev-vdW-DF2": 2.53, "RPBE": 1.74}, "top_over_the_free_atom_eV": {"r²SCAN+rVV10": -0.76, "HSE06+rVV10": -1.2, "rev-vdW-DF2": -0.68, "RPBE": 0.23}, "deepest_minimum_over_the_solid_metal_eV": {"r²SCAN+rVV10": 0.82}, "top_over_the_solid_metal_eV": {"r²SCAN+rVV10": 2.63}, "deepest_minimum_over_an_adatom_on_the_perfect_sheet_eV": {"r²SCAN+rVV10": -1.38, "HSE06+rVV10": -1.66, "rev-vdW-DF2": -1.32, "RPBE": -1.11}, "top_over_an_adatom_on_the_perfect_sheet_eV": {"r²SCAN+rVV10": 0.43, "HSE06+rVV10": -0.04, "rev-vdW-DF2": 0.52, "RPBE": 0.86}}, "agreement": {"barrier_from_above": "The 4 functionals span 0.35 eV (19% of r²SCAN+rVV10's value), and agree on the sign.", "binding_energy": "The 4 functionals span 1.08 eV (42% of r²SCAN+rVV10's value), and agree on the sign.", "top_over_the_free_atom": "The 4 functionals span 1.43 eV (188% of r²SCAN+rVV10's value), and differ in sign."}, "rates": {"about": "log₁₀ of the passages a second of an atom at the upper landing, by Arrhenius's law with an assumed, and not calculated, attempt frequency of 10¹³ per second. It leaves out getting away on the far side, and the atom's leaving by easier ways.", "at_100_C": {"r²SCAN+rVV10": -11.4, "HSE06+rVV10": -8.9, "rev-vdW-DF2": -12.0, "RPBE": -13.6, "spread_in_decades": 4.7}, "at_400_C": {"r²SCAN+rVV10": -0.6, "HSE06+rVV10": 0.9, "rev-vdW-DF2": -0.9, "RPBE": -1.7, "spread_in_decades": 2.6}}, "landing_from_above": {"height_A": 3.25, "nearest_neighbours_A": {"S": [2.57, 2.59, 2.62], "Mo": [3.22]}, "guest_hirshfeld_moment_muB": 0.0, "guest_bader_charge_e": 1.08, "largest_move_of_a_sheet_atom_A": 0.26, "cell_moment_muB": {"r²SCAN+rVV10": 2.0, "HSE06+rVV10": 2.0, "rev-vdW-DF2": 1.79, "RPBE": 1.95}, "about_the_moments": "On the finer k-mesh r²SCAN+rVV10 gives the cell 0.0 μB, so these moments, and the splitting of any levels, come partly from the coarser one.", "highest_filled_and_lowest_empty_level_from_the_upper_vacuum_eV": {"r²SCAN+rVV10": [-5.21, -5.14], "HSE06+rVV10": [-5.5, -5.1]}}, "top_of_the_path": {"height_A": -1.46, "nearest_neighbours_A": {"S": [2.38, 2.38], "Mo": [2.83, 2.95, 2.95]}, "guest_hirshfeld_moment_muB": 0.3, "guest_bader_charge_e": 1.05, "sheet_bonds_opened": ["S–S from 2.07 to 3.40 Å"], "largest_move_of_a_sheet_atom_A": 0.82, "cell_moment_muB": {"r²SCAN+rVV10": 2.0, "HSE06+rVV10": 0.0, "rev-vdW-DF2": 2.0, "RPBE": 2.0}, "highest_filled_and_lowest_empty_level_from_the_upper_vacuum_eV": {"r²SCAN+rVV10": [-5.53, -5.46], "HSE06+rVV10": [-5.84, -5.43]}, "energy_of_bending_the_sheet_alone_eV": 2.93}, "path": {"about": "From above to below, in r²SCAN+rVV10, without the finer mesh. Energies count from the landing from above, and the images' include the smearing's entropy.", "steps": [{"minimum_eV": 0.0, "height_A": 3.25, "nearest_neighbours_A": {"S": [2.57, 2.59, 2.62], "Mo": [3.22]}}, {"hop": "not climbed, as it looked far lower than the highest"}, {"minimum_eV": 0.18, "height_A": 3.06, "nearest_neighbours_A": {"S": [2.58, 2.58, 2.76, 2.76]}}, {"hop": "climbed", "top_eV": 1.81, "images_height_A": [3.06, 2.63, 1.45, 0.79, 0.56, 0.33, -0.11, -0.41, -0.7], "images_eV": [0.18, 0.47, 1.81, 1.36, 1.36, 1.38, 1.39, 1.37, 1.35], "images_cell_moment_muB": [2.0, 2.0, 2.0, 2.0, 0.0, 0.0, 0.0, 0.0, 0.0]}, {"minimum_eV": 1.35, "height_A": -0.7, "nearest_neighbours_A": {"S": [2.37, 2.37], "Mo": [2.7, 2.7, 2.85]}}, {"hop": "climbed", "top_eV": 1.81, "images_height_A": [-0.7, -0.89, -1.46, -2.63, -3.06], "images_eV": [1.35, 1.38, 1.81, 0.46, 0.18], "images_cell_moment_muB": [0.0, 0.0, 0.0, 2.0, 2.0]}, {"minimum_eV": 0.18, "height_A": -3.06, "nearest_neighbours_A": {"S": [2.58, 2.58, 2.76, 2.76]}}, {"hop": "not climbed, as it looked far lower than the highest"}, {"minimum_eV": 0.0, "height_A": -3.25, "nearest_neighbours_A": {"S": [2.57, 2.59, 2.62], "Mo": [3.22]}}], "crosses_this_far_from_the_axis_A": 0.9}, "structures": {"about": "Cartesian positions in Å, from r²SCAN+rVV10, of the guest and of 24 of the sheet's atoms about its way.", "cell": [[16.932, 0.0, 0.0], [0.0, 20.971, 0.0], [0.0, 0.0, 17.0]], "empty": ["Mo -0.55 2.23 0.00", "S -1.19 3.98 1.54", "S -1.19 3.98 -1.54", "S -1.87 1.04 1.67", "S -1.87 1.04 -1.67", "S 1.22 1.80 1.53", "S 1.22 1.80 -1.53", "Mo 2.41 3.28 0.00", "Mo -0.55 -2.23 0.00", "S 1.22 -1.80 1.53", "S 1.22 -1.80 -1.53", "S -1.87 -1.04 1.67", "S -1.87 -1.04 -1.67", "S -1.19 -3.98 1.54", "S -1.19 -3.98 -1.54", "S -4.79 0.00 1.56", "S -4.79 0.00 -1.56", "Mo 2.41 -3.28 0.00", "S -4.27 3.06 1.59", "Mo -3.67 1.41 0.00", "Mo 1.90 0.00 0.00", "S 3.68 0.00 1.56", "S 3.68 0.00 -1.56", "Mo -3.67 -1.41 0.00"], "landing_from_above": ["Sn -0.58 2.41 3.33", "Mo -0.62 2.39 0.11", "S -1.26 4.22 1.61", "S -1.22 4.06 -1.49", "S -1.81 0.99 1.58", "S -1.82 1.10 -1.54", "S 1.27 1.77 1.59", "S 1.18 1.74 -1.36", "Mo 2.40 3.32 0.06", "Mo -0.56 -2.36 0.04", "S 1.26 -1.86 1.56", "S 1.25 -1.80 -1.46", "S -1.79 -1.23 1.69", "S -1.78 -1.02 -1.56", "S -1.19 -4.12 1.55", "S -1.19 -4.04 -1.56", "S -4.72 -0.01 1.63", "S -4.71 0.01 -1.52", "Mo 2.43 -3.32 0.02", "S -4.30 3.10 1.65", "Mo -3.66 1.45 0.06", "Mo 2.00 -0.08 0.08", "S 3.75 -0.04 1.65", "S 3.71 -0.01 -1.53", "Mo -3.62 -1.42 0.05"], "top_of_the_path": ["Sn -0.40 0.00 -1.79", "Mo -0.60 2.53 -0.28", "S -1.20 4.04 1.46", "S -1.18 4.37 -1.64", "S -1.79 1.08 1.23", "S -2.03 1.70 -2.13", "S 1.18 1.77 1.22", "S 1.35 2.03 -1.79", "Mo 2.44 3.38 -0.10", "Mo -0.60 -2.53 -0.28", "S 1.18 -1.77 1.22", "S 1.35 -2.03 -1.79", "S -1.78 -1.08 1.23", "S -2.03 -1.70 -2.13", "S -1.20 -4.04 1.46", "S -1.18 -4.37 -1.64", "S -4.66 0.00 1.31", "S -4.76 0.00 -1.82", "Mo 2.44 -3.38 -0.10", "S -4.24 2.99 1.44", "Mo -3.66 1.47 -0.29", "Mo 2.01 0.00 -0.30", "S 3.64 0.00 1.39", "S 3.79 0.00 -1.80", "Mo -3.66 -1.47 -0.29"]}, "notes_on_the_results": {"doubts": ["The top is a crossing of two electronic states, and not a smooth saddle. Other functionals would put that crossing elsewhere, so their single points there are probably too low."]}, "run_times": ["relaxation with r²SCAN+rVV10 in our DFT code (3 atoms): 6 s on 8 vCPUs (AMD EPYC).", "starting structures, relaxed by the learned potential PET-MAD-S 1.6 (120 atoms): 83 s on 4 vCPUs (AMD EPYC).", "relaxation with r²SCAN+rVV10 in our DFT code (120 atoms): 51 s on 16 vCPUs (AMD EPYC).", "r²SCAN+rVV10 relaxations in our DFT code, with searches for lower electronic states, 8 runs (120 to 121 atoms): 254 to 667 s each on 16 vCPUs (AMD EPYC, Intel Xeon).", "a search for resting places and paths, by the learned potential PET-MAD-S 1.6 (121 atoms): 627 s on 8 vCPUs (Intel Xeon).", "r²SCAN+rVV10 climbing elastic band in our DFT code, with a search for lower electronic states at its top, 2 runs (121 atoms): 2,393 to 5,303 s each on 16 vCPUs (Intel Xeon).", "single points in our DFT code, with searches for lower electronic states, by r²SCAN+rVV10, rev-vdW-DF2, RPBE, 3 runs (1 to 121 atoms): 136 to 1,712 s each on 16 vCPUs (AMD EPYC).", "HSE06+rVV10 single point in our DFT code, started from r²SCAN+rVV10's, with searches for lower electronic states, 2 runs (121 atoms): 13,306 to 13,707 s each on 16 vCPUs (Intel Xeon).", "single points in our DFT code, with searches for lower electronic states, by r²SCAN+rVV10, rev-vdW-DF2, RPBE (121 atoms): 4,220 s on 32 vCPUs (Intel Xeon).", "single points in our DFT code, with searches for lower electronic states, by r²SCAN+rVV10 (120 atoms): 2,609 s on 16 vCPUs (Intel Xeon).", "HSE06+rVV10 single point in our DFT code, started from r²SCAN+rVV10's, with searches for lower electronic states, 2 runs (1 to 120 atoms): 23 to 134 s each on one H200.", "r²SCAN+rVV10 relaxation of the solid metal in our DFT code (2 atoms): 20 s on 8 vCPUs (AMD EPYC)."]}